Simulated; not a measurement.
{"formula": "Ba2GaNbO6", "space_group": "Fm-3m", "property": "phonon spectrum", "method": {"name": "harmonic phonons by finite displacements in r²SCAN", "program": "The DFT code for the forces and phonopy 4.13 for the interpolation, with our own scripts for the force constants and sums", "known_error": "In our tests of r²SCAN on insulators without moments, the highest optical frequency at Γ, without any longitudinal shift, was typically 1.3% from the measured one (91 crystals) and the entropy at 298 K 1.2% (62), with nine in ten within about 6 and 4%, but one soft polar mode was 30% too low."}, "notes": ["The force constants are from frozen waves at 8 distinct wavevectors, on a superlattice that is at least 22 Å across.", "The LO–TO splitting is from Born charges and ε∞ found by perturbation theory with r²SCAN.", "The sums over the modes are given whether or not the crystal survives to each temperature, and leave out anharmonicity and thermal expansion.", "An instability between the calculated wavevectors could be missed, as could a weak one to a uniform strain.", "The Debye temperature is that of a Debye spectrum with the same mean frequency, and can lie far from the usual one, which rests on the sound waves.", "The dispersion's lines are in the reciprocal axes of the conventional cell, and run from Γ up to the wave that doubles the primitive cell. At ζ = 0 the longitudinal modes have their shift for that direction.", "The remaining notes are on the crystal's structure and ground state.", "In a wide-gap oxide of Ti, V, Nb, Ta, Mo or W, the gap in r²SCAN is typically 0 to 15% below the measured edge of absorption, by our tests."], "structure": {"cell": {"a": 8.064}, "sites": [["Ba", "8c", 0.25, 0.25, 0.25], ["Ga", "4a", 0, 0, 0], ["Nb", "4b", 0.5, 0.5, 0.5], ["O", "24e", 0.2516, 0, 0]], "relaxed_in": "r²SCAN", "starting_structure": "a calculated one from the Alexandria database"}, "values": {"has_imaginary_modes": false, "highest_frequency_cm-1": 769, "optical_frequencies_at_gamma_cm-1": [131, 131, 131, 157, 157, 157, 173, 173, 173, 205, 205, 205, 291, 291, 291, 317, 317, 317, 423, 423, 423, 448, 448, 534, 534, 534, 769], "frequencies_at_zone_boundary_cm-1": {"L": [92, 92, 106, 108, 108, 118, 181, 181, 195, 195, 229, 233, 240, 248, 262, 262, 299, 299, 357, 357, 387, 387, 413, 413, 458, 467, 548, 548, 717, 743], "X": [101, 101, 106, 107, 107, 145, 145, 154, 155, 196, 230, 234, 234, 277, 277, 315, 315, 327, 359, 359, 383, 383, 426, 458, 466, 518, 518, 546, 673, 737]}, "dispersion_cm-1": {"(ζ, 0, 0)": {"ζ = 0": [0, 0, 0, 131, 131, 131, 157, 157, 159, 173, 173, 173, 205, 205, 291, 291, 291, 291, 317, 317, 423, 423, 423, 448, 448, 460, 534, 534, 678, 769], "ζ = 1/2": [73, 73, 112, 118, 118, 119, 154, 154, 185, 190, 213, 213, 230, 230, 237, 305, 305, 310, 335, 335, 409, 409, 420, 446, 453, 512, 526, 526, 677, 757], "ζ = 1": [101, 101, 106, 107, 107, 145, 145, 154, 155, 196, 230, 234, 234, 277, 277, 315, 315, 327, 359, 359, 383, 383, 426, 458, 466, 518, 518, 546, 673, 737]}, "(ζ, ζ, 0)": {"ζ = 0": [0, 0, 0, 131, 131, 131, 157, 157, 159, 173, 173, 173, 205, 205, 291, 291, 291, 291, 317, 317, 423, 423, 423, 448, 448, 460, 534, 534, 678, 769], "ζ = 1/2": [79, 90, 106, 111, 120, 126, 154, 183, 194, 196, 217, 227, 245, 255, 256, 278, 318, 319, 341, 346, 387, 402, 407, 443, 448, 498, 526, 548, 701, 745], "ζ = 1": [101, 101, 106, 107, 107, 145, 145, 154, 155, 196, 230, 234, 234, 277, 277, 315, 315, 327, 359, 359, 383, 383, 426, 458, 466, 518, 518, 546, 673, 737]}, "(ζ, ζ, ζ)": {"ζ = 0": [0, 0, 0, 131, 131, 131, 157, 157, 159, 173, 173, 173, 205, 205, 291, 291, 291, 291, 317, 317, 423, 423, 423, 448, 448, 460, 534, 534, 678, 769], "ζ = 1/4": [58, 58, 109, 117, 124, 124, 160, 167, 167, 193, 193, 197, 225, 225, 279, 280, 307, 307, 324, 324, 413, 413, 429, 429, 438, 467, 542, 542, 693, 760], "ζ = 1/2": [92, 92, 106, 108, 108, 118, 181, 181, 195, 195, 229, 233, 240, 248, 262, 262, 299, 299, 357, 357, 387, 387, 413, 413, 458, 467, 548, 548, 717, 743]}}, "density_of_states": {"bin_width_cm-1": 40, "percent_of_modes": [0, 2, 14, 7, 9, 11, 7, 7, 8, 5, 7, 5, 3, 7, 0, 0, 0, 3, 3, 0]}, "mean_frequency_cm-1": 309, "mean_frequency_by_element_cm-1": {"Ba": 120, "Ga": 205, "Nb": 259, "O": 397}, "debye_temperature_of_the_mean_frequency_K": 592, "widest_gap_cm-1": 125, "branch_groups": [{"branches": 28, "range_cm-1": [0, 548], "kinetic_energy_percent": {"O": 57, "Ba": 21, "Ga": 11, "Nb": 10}}, {"branches": 1, "range_cm-1": [673, 717], "kinetic_energy_percent": {"O": 93}}, {"branches": 1, "range_cm-1": [731, 769], "kinetic_energy_percent": {"O": 99}}], "zero_point_energy_meV_per_atom": 57.4, "vibrational_free_energy_meV_per_atom": {"50 K": 57, "100 K": 56, "200 K": 45, "298 K": 27, "600 K": -69, "1000 K": -251}, "vibrational_entropy_J_per_K_mol_atoms": {"50 K": 1.3, "100 K": 5.4, "200 K": 14.5, "298 K": 21.9, "600 K": 37.4, "1000 K": 49.7}, "isochoric_heat_capacity_J_per_K_mol_atoms": {"50 K": 3.3, "100 K": 9.2, "200 K": 16.8, "298 K": 20.3, "600 K": 23.6, "1000 K": 24.4}, "isochoric_specific_heat_at_298_K_J_per_g_K": 0.381, "mean_on_site_force_constant_N_per_m": {"Ba": 135, "Ga": 198, "Nb": 449, "O": 171}, "rms_displacement_along_one_axis_at_298_K_Å": {"Ba": 0.07, "Ga": 0.063, "Nb": 0.054, "O": 0.076}, "rms_displacement_along_one_axis_at_0_K_Å": {"Ba": 0.034, "Ga": 0.037, "Nb": 0.03, "O": 0.056}}, "ground_state": {"method": "r²SCAN", "program": "dft", "energy_above_hull_meV_per_atom": 0, "magnetic_order": "none"}, "notes_on_the_results": {"notes": ["The optical frequencies at Γ are without the shift of the longitudinal modes, which takes none above the highest.", "The zone's boundary is listed only where a wave doubles the cell. The softest mode there has 79% of its kinetic energy on Ba and 14% on Nb, and moves the atoms mostly across the wavevector. Ba moves furthest."]}, "run_times": {"this_property": ["r²SCAN single point, 13 runs: from 8 s (10 atoms, 4×4×4 k-mesh) to 22 s (20 atoms, 32 k-points) on 4 vCPUs (AMD EPYC), summing to 3.6 min.", "r²SCAN single point, 25 runs (40 atoms, 16 k-points): 10 to 15 s each on 16 vCPUs (AMD EPYC), summing to 5.3 min.", "r²SCAN DFPT permittivity and Born charges with their ground state (10 atoms, 4×4×4 k-mesh, further k-points of its own for the field's response): 11 s on 4 vCPUs (AMD EPYC).", "phonopy, phonon spectrum and thermal properties from given force constants (10 atoms): 2 s on 4 vCPUs (AMD EPYC).", "phonopy, phonon density of states from given force constants (10 atoms): 3 s on 4 vCPUs (AMD EPYC).", "phonopy, phonon dispersion from given force constants (10 atoms): 2 s on 4 vCPUs (AMD EPYC).", "Together these used 1.7 vCPU-hours."]}}